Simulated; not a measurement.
{"formula": "AuAsS", "space_group": "Pca2_1", "property": "spin–orbit splittings at the band edges", "method": {"name": "r²SCAN with spin–orbit coupling", "program": "dft", "known_error": "In our tests on 11 semiconductors with no atom heavier than tellurium, r²SCAN's split-off energies were typically 5% under the measured ones (in Carrier and Wei, arXiv:cond-mat/0403409), while its gaps are usually too narrow, and its spin splittings have had only one test against measurement (Sakano et al., arXiv:1205.3005)."}, "notes": ["The bands, and so the gap, were made self-consistent with spin–orbit coupling, with no atom moved.", "Coordinates of k are in the reciprocal axes of the conventional cell."], "caution": "The crystal's structure or ground state is in some doubt; see the notes after the results.", "structure": {"cell": {"a": 7.948, "b": 5.825, "c": 5.666}, "sites": [["Au", "4a", 0.0016, 0.2494, 0], ["As", "4a", 0.0988, 0.1393, 0.4011], ["S", "4a", 0.0871, 0.6406, 0.1033]], "relaxed_in": "r²SCAN+rVV10", "starting_structure": "a calculated one from the Alexandria database"}, "values": {"r²SCAN_gap_without_the_coupling_eV": 0.54, "r²SCAN_gap_with_the_coupling_eV": 0.52, "valence_top_at": "near k = (0, 0.04, 0.31)", "conduction_bottom_at": "near k = (0, 0.46, 0.31)", "valence_spin_splitting_meV": 15, "conduction_spin_splitting_meV": 49}, "ground_state": {"method": "r²SCAN+rVV10", "program": "dft", "energy_above_hull_meV_per_atom": 5, "magnetic_order": "none"}, "notes_on_the_results": {"notes": ["Without the coupling, neither edge is a threefold level that lies clear of the other bands, so no split-off energy is given.", "Spins at the valence edge: the band's two branches lie 15 meV apart, with their spins along [1 0 0]. The edge is a valley away from the k-points at which time reversal makes them meet, so it has no linear coefficient. Of such points the band comes nearest to the edge at Γ, 256 meV lower, near which its branches part by 2αk, with α of 0.14 eV Å along [0 1 0] and next to nothing across it.", "Spins at the conduction edge: the band's two branches lie 49 meV apart, with their spins along [1 0 0]. The edge is a valley away from the k-points at which time reversal makes them meet, so it has no linear coefficient.", "The remaining notes are on the crystal's structure and ground state.", "At its size, the gap in r²SCAN+rVV10 is typically 20 to 40% too narrow, by our tests, and can be under half the real one."]}, "run_times": {"this_property": ["r²SCAN single point, 2 runs (12 atoms): 13 s (36 k-points) and 23 s (150 k-points) on 4 vCPUs (AMD EPYC).", "r²SCAN single point with band energies (12 atoms, 96 k-points, bands at 116 k-points): 12 s on 16 vCPUs (AMD EPYC).", "r²SCAN single point with band energies, 5 runs (12 atoms, 96 k-points): from 18 s (bands at 10 k-points) to 25 s (bands at 22 k-points) on 4 vCPUs (AMD EPYC), summing to 99 s.", "r²SCAN+SOC single point with band energies (12 atoms, 72 k-points, with a search for the band edges over many further k-points): 68 s on 16 vCPUs (AMD EPYC).", "Together these used 30 vCPU-minutes."]}}